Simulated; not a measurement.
{"formula": "Ba3Ta2S7", "space_group": "I4/mmm", "property": "orbital make-up of the electronic states", "method": {"name": "r²SCAN+rVV10, with Löwdin's projections of the states", "program": "our DFT code", "known_error": "In our tests on 61 crystals, our DFT code and VASP agreed within 0.05 eV on a centre and 1 point on a share nine times in ten, but another choice of orbitals often changes a share by 10 to 60% of itself, and typically moves a centre by 0.1 eV, or by 0.3 for an early metal's d and 0.7 for a metal's p."}, "notes": ["Our DFT code projects the states on free atoms' orbitals, made orthogonal by Löwdin's method, and our own script averages over energy, so counts and shares are approximate.", "A shell's centre is the mean energy of the middle 80% of its filled states, over all its element's atoms, and its marks are the means around their 10% and 90% points. Its count includes its share of the bonds, so a formally empty shell has one too.", "Energies are from the Fermi level, and states are counted down to −17 eV. A shell may have gaps between its marks, so its centre is a mean and needn't be a level. Weight in a distant band can pull a mark far out, and the centre too.", "Densities of states are of both spins, and are converged to about 5%, except beside narrow peaks and in dips. Those at the Fermi level are averaged over about 0.1 eV, so beside a steep edge they take in its tail.", "The rest of the states lies in shells that aren't named, such as most elements' outer s, or in no orbital, as between the atoms. Most metals' empty p shells aren't projected on, so their neighbours' counts and shares take in part of that weight.", "The empty d shell of Ba is projected on for the shares, and not for the counts.", "The d shell of Ba is wide enough to take in part of the neighbours' states, so its weight at the Fermi level can be too high.", "These states are calculated without spin–orbit coupling, which would split Ba 5p and Ta 5d."], "values": {"filled_shells": {"Ba 5p": {"electrons_per_atom": 6.0, "centre_eV": -13.65, "lower_mark_eV": -14.5, "upper_mark_eV": -12.8}, "Ta 5d": {"electrons_per_atom": 3.9, "centre_eV": null, "lower_mark_eV": null, "upper_mark_eV": -0.4}, "S 3p": {"electrons_per_atom": 4.9, "centre_eV": -3.77, "lower_mark_eV": -6.0, "upper_mark_eV": -2.0}}, "states_at_the_fermi_level_per_eV_per_atom": 0.2, "mean_states_per_eV_per_atom_in_ranges_from_the_fermi_level": {"−1.5 to 0 eV": 0.11, "−0.3 to 0 eV": 0.27, "0 to 0.3 eV": 0.2, "0 to 1.5 eV": 0.42}, "shares_at_the_fermi_level_percent": {"Ta 5d": 67, "S 3p": 20, "Ba 5d": 7, "the rest": 6}, "states_at_the_fermi_level_per_eV_per_atom_of_its_element": {"Ba 5d": 0.055, "Ta 5d": 0.83, "S 3p": 0.07}}, "structure": {"cell": {"a": 4.808, "c": 25.351}, "sites": [["Ba", "2a", 0, 0, 0], ["Ba", "4e", 0, 0, 0.1832], ["Ta", "4e", 0, 0, 0.4044], ["S", "2b", 0, 0, 0.5], ["S", "4e", 0, 0, 0.3048], ["S", "8g", 0, 0.5, 0.0954]], "relaxed_in": "r²SCAN+rVV10", "starting_structure": "a calculated one from the Alexandria database"}, "ground_state": {"method": "r²SCAN+rVV10", "program": "our DFT code", "energy_above_hull_meV_per_atom": 30, "magnetic_order": "none"}, "notes_on_the_results": {"notes": ["Part of Ta 5d lies far down, among the s bands, which pull its lower mark down to −11.2 eV, and can pull its centre too, which comes out at −4.62 eV, so neither is given as a value.", "Within 1.5 eV of the Fermi level the density of states, per eV and atom and averaged over about 0.1 eV, is highest (0.76) at the upper end of that range. Within 1.5 eV of the Fermi level it is lowest (0.006) at −1.35 eV."]}, "run_times": {"this_property": ["Our DFT code, r²SCAN+rVV10 single point with density of states, 2 runs (12 atoms, 8×8×8 k-mesh, 14×14×14 k-mesh for the density of states): 41 to 44 s each on 16 vCPUs (AMD EPYC).", "Of these, the runs added for the analysis of the shells (methods run: r²SCAN+rVV10) used 12 vCPU-minutes.", "Of these, the runs added for the analysis of the Fermi level (methods run: r²SCAN+rVV10) used 11 vCPU-minutes.", "A calculation may also rest on runs that weren't added for it."]}}